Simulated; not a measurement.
{"formula": "AgCoS2", "space_group": "R-3m", "property": "infrared spectrum", "method": {"name": "r²SCAN, from the harmonic vibrations at Γ and the Born charges", "program": "dft", "known_error": "In our tests of r²SCAN on 200 measured infrared and Raman lines of 41 crystals, half of the frequencies were within 1.6% and nine in ten within 7%, soft ones worst, but no intensity was compared with a measurement."}, "notes": ["By symmetry, the optical modes are A1g + Eg, seen in Raman spectra alone; and 2A2u + 2Eu, seen in infrared spectra alone.", "Only a few kinds of bond are examined in naming a mode's motion, so it may also stretch others.", "The lines are at their harmonic, transverse frequencies. Stability away from Γ wasn't calculated. Intensities are areas, averaged over directions and for a mole of the formula as it's written. A relative one has the largest as 100, and is null where symmetry forbids the line. Brackets give the direction of the field that is absorbed. Only the main shares of the kinetic energy are given.", "The remaining notes are on the crystal's structure and ground state.", "r²SCAN puts Cu's and Ag's filled d levels too high, so such a compound's gap is typically 0.6 to 1.1 eV too narrow, and can close."], "caution": "Some of these results are doubtful; see the notes after them.", "values": {"infrared_active_lines": 4, "strongest_line_cm-1": 401, "its_intensity_km_per_mol": 32.8, "total_intensity_km_per_mol": 64.2, "highest_polar_longitudinal_frequency_cm-1": 408, "lines": [{"frequency_cm-1": 70, "symmetry": "Eu (⊥ c)", "relative_intensity": 9, "raman_active": false, "kinetic_energy": "Ag 53%, Co 25%, S 21%"}, {"frequency_cm-1": 219, "symmetry": "A2u (∥ c)", "relative_intensity": 80, "raman_active": false, "kinetic_energy": "Ag 48%, Co 47%"}, {"frequency_cm-1": 287, "symmetry": "Eg", "relative_intensity": null, "raman_active": true, "kinetic_energy": "S 100%"}, {"frequency_cm-1": 400, "symmetry": "A1g", "relative_intensity": null, "raman_active": true, "kinetic_energy": "S 100%", "motion": "stretches Ag–S and Co–S"}, {"frequency_cm-1": 401, "symmetry": "Eu (⊥ c)", "relative_intensity": 100, "raman_active": false, "kinetic_energy": "S 51%, Co 49%", "motion": "stretches Co–S"}, {"frequency_cm-1": 407, "symmetry": "A2u (∥ c)", "relative_intensity": 7, "raman_active": false, "kinetic_energy": "S 66%, Co 28%", "motion": "stretches Co–S and Ag–S"}]}, "structure": {"cell": {"a": 3.349, "c": 21.201}, "sites": [["Ag", "3a", 0, 0, 0], ["Co", "3b", 0, 0, 0.5], ["S", "6c", 0, 0, 0.1125]], "relaxed_in": "r²SCAN", "starting_structure": "a calculated one from the Open Quantum Materials Database"}, "ground_state": {"method": "r²SCAN", "program": "dft", "energy_above_hull_meV_per_atom": 0, "magnetic_order": "none"}, "notes_on_the_results": {"notes": ["The second strongest line, at 219 cm⁻¹, is 80% as strong as the strongest, so a small error could make them change places.", "The Born charges, as means over directions and each element's atoms, are 0.58 for Ag, 0.01 for Co and −0.30 for S. A line's dipole needn't follow from the mean Born charges, since their principal values run from 0.34 to 1.06 for Ag and from −1.05 to 0.55 for Co."]}, "run_times": {"this_property": ["r²SCAN DFPT Γ-point phonons, permittivity and Born charges with their ground state (4 atoms, 432 k-points, further k-points of its own for the field's response): 14 s on 16 vCPUs (AMD EPYC)."]}}